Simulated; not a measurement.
{"material": "amorphous Al₆₄Ti₂₀Si₁₆ oxide", "family": "amorphous high-κ oxides", "design": {"base": "Al", "second": "Si", "second_percent": 16, "third": "Ti", "third_percent": 20, "fourth": null, "fourth_percent": 0, "nitrogen": 0}, "nominal_atomic_percent": {"Al": 23.88, "O": 62.69, "Si": 5.97, "Ti": 7.46}, "method": "One cell of this glass, which learned potentials quenched from the melt and DFT then relaxed. One cell's values scatter about the glass's. Springs kept the hot anions from pairing. So fast a quench leaves more disorder than a real glass has, and the composition may really crystallise or unmix. VASP then calculated the cells in r²SCAN+rVV10 at one k-point, without spin. A cell counts as relaxed if no force is over 0.15 eV/Å. A learned potential proposes how the ions follow a strain or a field, and directions in which it slides are pinned. That can leave one cell's modulus a fifth too high. The moduli are Voigt's averages, an upper bound. Neighbours are counted within 1.32 times the cation's usual distance to its three nearest anions, and their means are over the cations. The mean bond length averages each kind of bond's median. The formation energy is from the elements' crystals and molecules, whose runs had their own cutoff and k-meshes, with no correction. The electrons' responses are plain r²SCAN's. The spectrum is of independent electrons on a finer mesh, with the empty bands raised by HSE06's shift. Tauc's line is fitted where α is 30,000 to 200,000 per cm, and no gap is given where it ends well below the cells' lowest transitions. The index is at 633 nm, from ε∞ in a finite field, with that spectrum's dispersion.", "check_against_measurements": {"summary": "Against measurements on dense films and bulk glasses of oxides and oxynitrides, this method's mean error, and its root-mean-square error in a change, were: density 1% low and 5% (45 cases); Young's modulus 18% low and 21% (29 cases); index 1% high and 3% (34 cases); dielectric constant κ 3% low and 37% (76 cases); Tauc gap 13% low and 23% (31 cases, and 1 with no value). Over amorphous materials of all sorts, they were 1% high and 2% for 50 bond lengths, and 1% high and 13% for 53 coordination numbers. No formation energy or thermal conductivity was compared.", "properties": {"density": {"bar": "met", "least_change_taken_as_resolved": "12%"}, "Young's modulus": {"bar": "missed, with an error in a change of 21% (23% among films), against a bar of 11% and 64% for predicting no change", "least_change_taken_as_resolved": "26%"}, "refractive index": {"bar": "missed, with an error in a change of 4.1% among films, against a bar of 3.5% and 19% for predicting no change", "least_change_taken_as_resolved": "7%"}, "dielectric constant κ": {"bar": "missed, with an error in a change of 37% (45% among films), against a bar of 15% and 90% for predicting no change", "least_change_taken_as_resolved": "57%"}, "Tauc gap": {"bar": "missed, with an error in a change of 23%, against a bar of 9% and 39% for predicting no change", "least_change_taken_as_resolved": "26%"}, "mean bond length": {"bar": "missed, with an error in a change of 2.7% among films, against a bar of 2% and 22% for predicting no change", "least_change_taken_as_resolved": "4%"}, "mean coordination number": {"bar": "missed, with an error in a change of 13% (15% among films), against a bar of 10% and 69% for predicting no change", "least_change_taken_as_resolved": "17%"}}}, "atoms_in_the_cell": {"Al": 24, "O": 64, "Si": 6, "Ti": 8}, "density_g_per_cm3": 3.309, "youngs_modulus_gpa": 143.203, "mean_coordination": 4.789, "mean_bond_length_angstrom": 1.823, "formation_energy_ev_per_atom": -3.181, "static_dielectric_constant": 10.129, "refractive_index": 1.818, "tauc_gap_ev": 4.486, "bulk_modulus_gpa": 102.373, "shear_modulus_gpa": 56.519, "electronic_dielectric_constant": 3.214, "hse06_gap_between_levels_at_gamma_ev": 4.501, "failures": [], "structure_from_the_learned_potential": {"cubic_cell_side_angstrom": 10.36, "positions_angstrom": {"Al": [[4.018, 0.064, 3.66], [2.708, 4.561, 1.653], [0.625, 1.929, 4.52], [6.883, 5.772, 8.728], [1.916, 4.552, 8.564], [4.967, 7.998, 4.805], [9.28, 4.549, 9.986], [5.775, 8.781, 1.71], [1.29, 7.512, 7.472], [9.4, 1.249, 9.689], [3.742, 3.044, 4.29], [4.971, 5.433, 3.731], [4.568, 5.166, 6.82], [0.11, 5.473, 6.097], [9.064, 2.486, 1.825], [8.979, 7.497, 8.243], [0.757, 9.584, 9.724], [0.002, 0.105, 6.716], [3.715, 7.246, 9.711], [9.709, 3.162, 7.184], [3.726, 2.341, 8.436], [6.674, 1.914, 4.139], [10.034, 4.81, 2.961], [2.992, 9.573, 1.139]], "O": [[7.43, 2.436, 2.636], [6.242, 6.672, 4.279], [1.859, 0.403, 0.305], [9.92, 7.122, 0.971], [6.572, 10.049, 0.637], [7.896, 0.67, 8.821], [3.107, 5.887, 0.545], [9.962, 9.309, 2.555], [1.98, 6.462, 6.099], [7.052, 4.332, 9.863], [8.228, 8.322, 4.458], [0.669, 4.925, 9.91], [8.667, 5.894, 9.046], [6.076, 5.119, 2.327], [5.269, 9.101, 3.355], [7.317, 7.846, 2.076], [10.058, 2.868, 3.285], [0.664, 5.031, 4.485], [8.032, 8.4, 9.67], [3.796, 6.841, 3.858], [8.896, 4.545, 6.171], [4.893, 1.651, 4.086], [1.949, 8.361, 0.258], [5.198, 2.981, 1.043], [2.216, 6.441, 8.715], [4.373, 8.361, 0.715], [4.415, 4.422, 5.252], [0.487, 0.115, 4.651], [0.756, 4.286, 7.255], [6.765, 3.518, 4.85], [0.225, 8.099, 8.884], [2.385, 2.881, 1.414], [1.411, 9.264, 6.852], [4.244, 0.389, 1.833], [3.582, 4.156, 7.9], [4.672, 6.903, 6.356], [3.745, 9.449, 5.229], [8.826, 9.564, 6.653], [3.326, 1.195, 7.157], [7.891, 2.085, 0.35], [2.313, 2.149, 4.426], [5.891, 9.537, 8.514], [6.207, 8.924, 5.923], [2.339, 9.739, 2.868], [7.801, 2.629, 7.082], [0.046, 2.079, 0.63], [10.301, 1.867, 6.185], [3.668, 4.357, 3.061], [0.234, 0.511, 8.508], [3.628, 8.548, 8.215], [1.057, 7.85, 4.063], [1.212, 5.495, 2.118], [9.613, 10.038, 0.258], [5.545, 2.405, 8.653], [7.289, 7.209, 7.586], [5.274, 6.571, 8.999], [10.024, 6.957, 6.864], [9.333, 3.049, 8.921], [6.361, 4.796, 7.205], [3.98, 1.032, 9.738], [8.993, 4.269, 1.392], [8.742, 5.934, 3.443], [7.514, 0.548, 4.756], [2.077, 2.765, 9.235]], "Si": [[7.67, 7.087, 3.585], [1.658, 2.04, 0.301], [7.708, 9.483, 5.47], [7.151, 9.738, 9.454], [0.866, 9.362, 3.54], [7.379, 3.951, 6.221]], "Ti": [[5.653, 7.978, 7.569], [5.206, 1.26, 0.54], [6.759, 3.833, 1.395], [1.213, 6.541, 0.322], [8.973, 8.57, 1.202], [3.178, 9.82, 6.938], [2.029, 6.4, 4.302], [7.234, 2.572, 8.913]]}}, "structure_relaxed_by_dft": {"cubic_cell_side_angstrom": 10.371, "positions_angstrom": {"Al": [[4.051, 0.037, 3.654], [2.716, 4.571, 1.664], [0.6, 1.961, 4.543], [6.887, 5.761, 8.738], [1.918, 4.56, 8.569], [4.969, 7.989, 4.809], [9.322, 4.546, 10.004], [5.786, 8.799, 1.704], [1.294, 7.531, 7.496], [9.404, 1.254, 9.707], [3.736, 3.055, 4.3], [4.985, 5.427, 3.719], [4.571, 5.17, 6.823], [0.099, 5.488, 6.11], [9.062, 2.497, 1.833], [8.993, 7.477, 8.286], [0.758, 9.6, 9.738], [0.009, 0.116, 6.726], [3.736, 7.245, 9.719], [9.713, 3.172, 7.199], [3.713, 2.338, 8.43], [6.659, 1.914, 4.125], [10.044, 4.825, 2.959], [3.004, 9.587, 1.133]], "O": [[7.414, 2.439, 2.622], [6.25, 6.665, 4.277], [1.851, 0.405, 0.323], [9.937, 7.123, 0.978], [6.587, 10.057, 0.632], [7.903, 0.675, 8.832], [3.115, 5.903, 0.555], [10.012, 9.323, 2.555], [1.985, 6.471, 6.128], [7.024, 4.311, 9.854], [8.239, 8.328, 4.46], [0.689, 4.931, 9.921], [8.669, 5.882, 9.086], [6.081, 5.129, 2.3], [5.285, 9.084, 3.357], [7.331, 7.863, 2.076], [10.042, 2.888, 3.3], [0.649, 5.073, 4.491], [8.055, 8.397, 9.69], [3.796, 6.828, 3.867], [8.898, 4.555, 6.182], [4.873, 1.646, 4.084], [1.952, 8.376, 0.266], [5.198, 2.962, 1.015], [2.224, 6.455, 8.735], [4.387, 8.371, 0.701], [4.421, 4.43, 5.254], [0.512, 0.138, 4.666], [0.744, 4.3, 7.269], [6.769, 3.508, 4.85], [0.229, 8.106, 8.912], [2.384, 2.9, 1.398], [1.411, 9.276, 6.87], [4.282, 0.365, 1.819], [3.587, 4.163, 7.915], [4.688, 6.906, 6.362], [3.755, 9.445, 5.228], [8.834, 9.605, 6.647], [3.323, 1.2, 7.138], [7.908, 2.101, 0.344], [2.268, 2.253, 4.47], [5.911, 9.532, 8.534], [6.22, 8.916, 5.936], [2.367, 9.76, 2.877], [7.806, 2.639, 7.094], [0.036, 2.085, 0.636], [10.291, 1.873, 6.203], [3.714, 4.333, 3.037], [0.23, 0.516, 8.524], [3.643, 8.55, 8.208], [1.076, 7.883, 4.107], [1.217, 5.496, 2.118], [9.616, 10.046, 0.261], [5.535, 2.374, 8.661], [7.306, 7.201, 7.609], [5.281, 6.568, 8.998], [10.033, 6.959, 6.899], [9.336, 3.057, 8.935], [6.357, 4.798, 7.208], [3.949, 1.02, 9.723], [9.008, 4.277, 1.388], [8.75, 5.943, 3.433], [7.492, 0.539, 4.73], [2.067, 2.762, 9.231]], "Si": [[7.675, 7.093, 3.582], [1.651, 2.045, 0.298], [7.717, 9.497, 5.467], [7.178, 9.739, 9.468], [0.896, 9.388, 3.561], [7.38, 3.957, 6.22]], "Ti": [[5.67, 7.986, 7.572], [5.2, 1.248, 0.497], [6.751, 3.829, 1.376], [1.231, 6.555, 0.326], [9.003, 8.58, 1.223], [3.185, 9.83, 6.938], [2.033, 6.416, 4.339], [7.23, 2.571, 8.912]]}}, "run_times": ["melt and quench on the learned potential PET-MAD-S 1.6 (with VASP's single points, to correct its pressure), 6 runs (99 to 102 atoms): 3,537 to 7,525 s each on 4 vCPUs (AMD EPYC, Intel Xeon).", "r²SCAN+rVV10 relaxation in VASP, 6 runs (99 to 102 atoms): 273 to 1,235 s each on 16 vCPUs (AMD EPYC, Intel Xeon).", "r²SCAN response to a field in VASP, 4 runs (99 to 102 atoms): 987 to 1,408 s each on 16 vCPUs (AMD EPYC).", "r²SCAN+rVV10 force constants in VASP, 4 runs (99 to 102 atoms): 800 to 882 s each on 16 vCPUs (AMD EPYC).", "r²SCAN+rVV10 elastic constants in VASP, 6 runs (99 to 102 atoms): 700 to 1,340 s each on 16 vCPUs (AMD EPYC, Intel Xeon).", "HSE06 levels in VASP, 4 runs (99 to 102 atoms): 145 to 202 s each on 16 vCPUs (AMD EPYC, Intel Xeon).", "r²SCAN optical spectrum in VASP, 4 runs (99 to 102 atoms): 495 to 1,287 s each on 16 vCPUs (AMD EPYC)."]}